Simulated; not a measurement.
{"formula": "CaYGaO4", "space_group": "Pnma", "property": "phonon spectrum", "method": {"name": "harmonic phonons by finite displacements in r²SCAN", "program": "The DFT code for the forces and phonopy 4.13 for the interpolation, with our own scripts for the force constants and sums", "known_error": "In our tests of r²SCAN on insulators without moments, the highest optical frequency at Γ, without any longitudinal shift, was typically 1.3% from the measured one (91 crystals) and the entropy at 298 K 1.2% (62), with nine in ten within about 6 and 4%, but one soft polar mode was 30% too low."}, "notes": ["The force constants are from frozen waves at 8 distinct wavevectors, on a superlattice that is at least 10 Å across.", "The LO–TO splitting is from Born charges and ε∞ found by perturbation theory with r²SCAN.", "The optical frequencies at Γ are without the shift of the longitudinal modes.", "The sums over the modes are given whether or not the crystal survives to each temperature, and leave out anharmonicity and thermal expansion.", "An instability between the calculated wavevectors could be missed, as could a weak one to a uniform strain.", "The Debye temperature is that of a Debye spectrum with the same mean frequency, and can lie far from the usual one, which rests on the sound waves.", "The dispersion's lines are in the reciprocal axes of the conventional cell, and run from Γ up to the wave that doubles the primitive cell. A point with * is interpolated, which is least sure for the lowest branches, and can make a real mode imaginary. At ζ = 0 the longitudinal modes have their shift for that direction.", "Wavevectors q are in the reciprocal axes of the conventional cell.", "The remaining notes are on the crystal's structure and ground state.", "The gap in r²SCAN is typically 20 to 30% too narrow, by our tests."], "structure": {"cell": {"a": 11.355, "b": 6.56, "c": 5.284}, "sites": [["Ca", "4a", 0, 0, 0], ["Y", "4c", 0.2221, 0.25, 0.497], ["Ga", "4c", 0.4032, 0.25, 0.941], ["O", "4c", 0.0525, 0.25, 0.7068], ["O", "4c", 0.3994, 0.25, 0.2826], ["O", "8d", 0.1699, 0.5323, 0.2713]], "relaxed_in": "r²SCAN", "starting_structure": "a calculated one from the Materials Cloud three-dimensional crystals database, as copied in the data set Massive Atomic Diversity"}, "values": {"has_imaginary_modes": false, "highest_frequency_cm-1": 740, "optical_frequencies_at_gamma_cm-1": [82, 87, 107, 114, 122, 123, 124, 135, 143, 153, 153, 161, 166, 167, 169, 187, 191, 196, 199, 201, 209, 210, 213, 214, 218, 236, 242, 244, 260, 270, 271, 273, 286, 291, 304, 313, 314, 316, 321, 326, 328, 328, 340, 340, 349, 356, 362, 362, 368, 372, 373, 376, 377, 384, 387, 402, 406, 406, 418, 438, 446, 446, 462, 471, 507, 528, 529, 531, 532, 548, 550, 599, 621, 644, 645, 674, 675, 677, 677, 683, 692], "highest_longitudinal_frequency_at_gamma_cm-1": 740, "frequencies_at_zone_boundary_cm-1": {"q = (1/2, 0, 0)": [52, 52, 57, 57, 95, 95, 105, 105, 129, 129, 138, 138, 152, 152, 163, 163, 164, 164, 186, 186, 193, 193, 206, 206, 213, 213, 226, 226, 242, 242, 257, 257, 265, 265, 279, 279, 302, 302, 313, 313, 319, 319, 334, 334, 338, 338, 350, 350, 359, 359, 370, 370, 371, 371, 376, 376, 403, 403, 406, 406, 421, 421, 442, 442, 462, 462, 507, 507, 528, 528, 532, 532, 549, 549, 627, 627, 665, 665, 674, 674, 681, 681, 691, 691], "q = (1/2, 0, 1/2)": [83, 83, 94, 94, 97, 97, 105, 105, 114, 114, 132, 132, 142, 142, 165, 165, 172, 172, 186, 186, 200, 200, 200, 200, 202, 202, 240, 240, 241, 241, 254, 254, 270, 270, 275, 275, 278, 278, 318, 318, 319, 319, 325, 325, 336, 336, 339, 339, 342, 342, 354, 354, 357, 357, 376, 376, 403, 403, 408, 408, 427, 427, 444, 444, 482, 482, 506, 506, 530, 530, 531, 531, 566, 566, 595, 595, 636, 636, 642, 642, 708, 708, 725, 725], "q = (0, 0, 1/2)": [88, 88, 92, 92, 102, 102, 107, 107, 109, 109, 124, 124, 150, 150, 157, 157, 170, 170, 180, 180, 194, 194, 213, 213, 219, 219, 224, 224, 248, 248, 250, 250, 273, 273, 274, 274, 280, 280, 313, 313, 319, 319, 329, 329, 335, 335, 342, 342, 343, 343, 349, 349, 357, 357, 375, 375, 404, 404, 404, 404, 427, 427, 449, 449, 480, 480, 504, 504, 530, 530, 531, 531, 562, 562, 604, 604, 629, 629, 644, 644, 707, 707, 726, 726], "q = (0, 1/2, 0)": [88, 88, 91, 91, 117, 117, 120, 120, 127, 127, 140, 140, 149, 149, 167, 167, 167, 167, 182, 182, 186, 186, 199, 199, 215, 215, 245, 245, 252, 252, 264, 264, 277, 277, 278, 278, 294, 294, 295, 295, 314, 314, 322, 322, 339, 339, 340, 340, 360, 360, 363, 363, 369, 369, 372, 372, 391, 391, 421, 421, 435, 435, 451, 451, 459, 459, 464, 464, 542, 542, 543, 543, 596, 596, 621, 621, 650, 650, 672, 672, 679, 679, 683, 683], "q = (1/2, 1/2, 0)": [94, 94, 94, 94, 104, 104, 104, 104, 136, 136, 136, 136, 165, 165, 165, 165, 178, 178, 178, 178, 186, 186, 186, 186, 232, 232, 232, 232, 259, 259, 259, 259, 277, 277, 277, 277, 294, 294, 294, 294, 318, 318, 318, 318, 339, 339, 339, 339, 363, 363, 363, 363, 369, 369, 369, 369, 405, 405, 405, 405, 445, 445, 445, 445, 462, 462, 462, 462, 542, 542, 542, 542, 604, 604, 604, 604, 666, 666, 666, 666, 681, 681, 681, 681], "q = (1/2, 1/2, 1/2)": [94, 94, 94, 94, 126, 126, 126, 126, 142, 142, 142, 142, 161, 161, 161, 161, 171, 171, 171, 171, 186, 186, 186, 186, 221, 221, 221, 221, 248, 248, 248, 248, 273, 273, 273, 273, 298, 298, 298, 298, 316, 316, 316, 316, 337, 337, 337, 337, 354, 354, 354, 354, 365, 365, 365, 365, 397, 397, 397, 397, 451, 451, 451, 451, 474, 474, 474, 474, 553, 553, 553, 553, 584, 584, 584, 584, 634, 634, 634, 634, 711, 711, 711, 711], "q = (0, 1/2, 1/2)": [107, 107, 108, 108, 123, 123, 126, 126, 128, 128, 145, 145, 148, 148, 151, 151, 171, 171, 178, 178, 187, 187, 190, 190, 221, 221, 228, 228, 238, 238, 252, 252, 268, 268, 277, 277, 295, 295, 304, 304, 319, 319, 319, 319, 332, 332, 341, 341, 346, 346, 360, 360, 365, 365, 367, 367, 394, 394, 397, 397, 449, 449, 451, 451, 471, 471, 477, 477, 553, 553, 554, 554, 573, 573, 597, 597, 625, 625, 640, 640, 710, 710, 713, 713]}, "dispersion_cm-1": {"(ζ, 0, 0)": {"ζ = 0": [0, 0, 0, 82, 87, 107, 114, 122, 123, 124, 135, 143, 153, 153, 161, 166, 167, 169, 187, 191, 199, 201, 204, 209, 210, 213, 214, 218, 236, 242, 244, 260, 271, 273, 276, 286, 291, 306, 313, 314, 316, 326, 328, 328, 338, 340, 349, 356, 362, 363, 364, 368, 373, 376, 377, 384, 387, 402, 406, 406, 418, 437, 438, 446, 446, 471, 507, 509, 528, 529, 531, 532, 548, 550, 621, 644, 645, 672, 674, 675, 677, 683, 690, 692], "ζ = 1/4*": [27, 29, 48, 72, 85, 94, 115, 126, 128, 132, 133, 137, 143, 156, 162, 165, 166, 169, 184, 187, 192, 201, 202, 210, 211, 214, 221, 228, 238, 241, 245, 260, 269, 271, 275, 284, 295, 305, 314, 315, 315, 324, 330, 332, 338, 338, 349, 357, 358, 362, 365, 369, 372, 376, 377, 377, 396, 403, 405, 407, 418, 429, 439, 444, 453, 469, 507, 508, 528, 529, 531, 532, 548, 550, 623, 635, 655, 671, 673, 674, 679, 682, 691, 692], "ζ = 1/2": [52, 52, 57, 57, 95, 95, 105, 105, 129, 129, 138, 138, 152, 152, 163, 163, 164, 164, 186, 186, 193, 193, 206, 206, 213, 213, 226, 226, 242, 242, 257, 257, 265, 265, 279, 279, 302, 302, 313, 313, 319, 319, 334, 334, 338, 338, 350, 350, 359, 359, 370, 370, 371, 371, 376, 376, 403, 403, 406, 406, 421, 421, 442, 442, 462, 462, 507, 507, 528, 528, 532, 532, 549, 549, 627, 627, 665, 665, 674, 674, 681, 681, 691, 691]}, "(0, ζ, 0)": {"ζ = 0": [0, 0, 0, 82, 87, 107, 114, 122, 123, 126, 135, 143, 153, 153, 161, 166, 167, 180, 187, 191, 196, 200, 201, 209, 210, 213, 214, 218, 236, 242, 245, 260, 270, 271, 275, 286, 291, 304, 313, 314, 316, 321, 326, 328, 340, 341, 349, 354, 362, 363, 368, 369, 372, 376, 377, 384, 387, 402, 406, 406, 418, 438, 446, 446, 452, 462, 471, 507, 529, 531, 532, 548, 550, 599, 621, 644, 645, 652, 674, 675, 677, 677, 683, 692], "ζ = 1/4*": [44, 47, 82, 97, 106, 109, 114, 119, 122, 127, 141, 148, 151, 154, 160, 161, 164, 178, 185, 188, 191, 196, 198, 198, 203, 221, 221, 236, 243, 248, 259, 260, 271, 277, 280, 283, 284, 296, 313, 314, 317, 318, 323, 326, 332, 335, 345, 350, 359, 361, 364, 369, 370, 371, 373, 386, 389, 395, 411, 412, 428, 441, 446, 449, 456, 458, 466, 483, 534, 535, 546, 548, 564, 606, 615, 637, 646, 652, 673, 673, 677, 678, 682, 689], "ζ = 1/2": [88, 88, 91, 91, 117, 117, 120, 120, 127, 127, 140, 140, 149, 149, 167, 167, 167, 167, 182, 182, 186, 186, 199, 199, 215, 215, 245, 245, 252, 252, 264, 264, 277, 277, 278, 278, 294, 294, 295, 295, 314, 314, 322, 322, 339, 339, 340, 340, 360, 360, 363, 363, 369, 369, 372, 372, 391, 391, 421, 421, 435, 435, 451, 451, 459, 459, 464, 464, 542, 542, 543, 543, 596, 596, 621, 621, 650, 650, 672, 672, 679, 679, 683, 683]}, "(0, 0, ζ)": {"ζ = 0": [0, 0, 0, 82, 87, 107, 114, 122, 123, 124, 135, 143, 153, 155, 161, 167, 167, 169, 187, 194, 196, 199, 201, 209, 210, 213, 214, 218, 236, 242, 244, 260, 270, 271, 273, 286, 304, 313, 313, 314, 319, 321, 326, 328, 328, 340, 341, 353, 356, 362, 363, 368, 372, 373, 376, 377, 387, 398, 406, 406, 414, 438, 446, 446, 462, 471, 507, 523, 528, 529, 531, 532, 548, 550, 599, 625, 644, 645, 675, 677, 677, 683, 692, 740], "ζ = 1/4*": [54, 61, 83, 92, 101, 104, 108, 110, 112, 123, 128, 132, 150, 153, 154, 156, 177, 180, 183, 187, 190, 198, 200, 205, 205, 211, 220, 234, 237, 240, 256, 258, 269, 271, 280, 282, 289, 300, 314, 316, 321, 324, 324, 330, 331, 337, 342, 342, 346, 349, 358, 362, 363, 367, 376, 380, 388, 394, 399, 404, 434, 434, 438, 458, 463, 481, 506, 515, 529, 530, 531, 532, 553, 556, 597, 623, 635, 638, 652, 653, 695, 702, 710, 736], "ζ = 1/2": [88, 88, 92, 92, 102, 102, 107, 107, 109, 109, 124, 124, 150, 150, 157, 157, 170, 170, 180, 180, 194, 194, 213, 213, 219, 219, 224, 224, 248, 248, 250, 250, 273, 273, 274, 274, 280, 280, 313, 313, 319, 319, 329, 329, 335, 335, 342, 342, 343, 343, 349, 349, 357, 357, 375, 375, 404, 404, 404, 404, 427, 427, 449, 449, 480, 480, 504, 504, 530, 530, 531, 531, 562, 562, 604, 604, 629, 629, 644, 644, 707, 707, 726, 726]}}, "density_of_states": {"bin_width_cm-1": 40, "percent_of_modes": [0, 1, 8, 9, 10, 7, 8, 8, 11, 8, 4, 6, 2, 5, 2, 3, 3, 4, 1]}, "mean_frequency_cm-1": 338, "mean_frequency_by_element_cm-1": {"Ca": 241, "Y": 184, "Ga": 250, "O": 422}, "debye_temperature_of_the_mean_frequency_K": 647, "widest_gap_cm-1": 0, "zero_point_energy_meV_per_atom": 62.8, "vibrational_free_energy_meV_per_atom": {"50 K": 63, "100 K": 61, "200 K": 53, "298 K": 36, "600 K": -51, "1000 K": -223}, "vibrational_entropy_J_per_K_mol_atoms": {"50 K": 1.0, "100 K": 4.3, "200 K": 12.5, "298 K": 19.6, "600 K": 34.8, "1000 K": 47.1}, "isochoric_heat_capacity_J_per_K_mol_atoms": {"50 K": 2.5, "100 K": 7.9, "200 K": 15.8, "298 K": 19.6, "600 K": 23.3, "1000 K": 24.3}, "isochoric_specific_heat_at_298_K_J_per_g_K": 0.523, "mean_on_site_force_constant_N_per_m": {"Ca": 160, "Y": 217, "Ga": 370, "O": 191}, "rms_displacement_along_one_axis_at_298_K_Å": {"Ca": 0.079, "Y": 0.067, "Ga": 0.07, "O": 0.08}, "rms_displacement_along_one_axis_at_0_K_Å": {"Ca": 0.046, "Y": 0.035, "Ga": 0.037, "O": 0.055}, "rms_displacement_by_axis_at_298_K_Å": {"Ca": {"a": 0.086, "b": 0.073, "c": 0.076}, "Y": {"a": 0.063, "b": 0.07, "c": 0.069}, "Ga": {"a": 0.072, "b": 0.076, "c": 0.06}, "O": {"a": 0.081, "b": 0.082, "c": 0.076}}}, "ground_state": {"method": "r²SCAN", "program": "dft", "energy_above_hull_meV_per_atom": 0, "magnetic_order": "none"}, "notes_on_the_results": {"notes": ["The zone's boundary is listed only where a wave doubles the cell. The softest mode there has 36% of its kinetic energy on Y, 27% on Ga, 22% on O and 14% on Ca, and moves the atoms mostly along b.", "The spectrum has no gap wider than 6 cm⁻¹."]}, "run_times": {"this_property": ["r²SCAN single point (28 atoms, 32 k-points): 33 s on 4 vCPUs (AMD EPYC).", "r²SCAN single point, 114 runs: from 10 s (28 atoms, 32 k-points) to 38 s (56 atoms, 16 k-points) on 16 vCPUs (AMD EPYC), summing to 40 min.", "r²SCAN DFPT permittivity and Born charges with their ground state (28 atoms, 24 k-points, further k-points of its own for the field's response): 29 s on 16 vCPUs (AMD EPYC).", "phonopy, phonon spectrum and thermal properties from given force constants (28 atoms): 5 s on 4 vCPUs (AMD EPYC).", "phonopy, phonon density of states from given force constants (28 atoms): 3 s on 4 vCPUs (AMD EPYC).", "phonopy, phonon dispersion from given force constants (28 atoms): 2 s on 4 vCPUs (AMD EPYC).", "Together these used 11 vCPU-hours."]}}